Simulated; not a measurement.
{"formula": "Sr2Si2Se5", "space_group": "P2_1/c", "property": "point defect", "of": {"defect": "Se vacancy", "site": ["Se", "4e", 0.0937, 0.0845, 0.9386]}, "method": {"name": "r²SCAN+rVV10 supercell at one k-point, searched from several starting structures in PBEsol, corrected for its size, and set against HSE06's band edges", "program": "VASP 6.6.1, with our DFT code for the band edges and the permittivity, and pydefect 0.10.1 for the correction", "known_error": "Seven anion vacancies' levels were 0.6 eV from measured ones on average; formation energies were 0.5 eV off for Schottky and Frenkel pairs, nearly all in halides, and a like calculation of neutral oxygen vacancies was 0.8 eV off."}, "notes": ["The remaining notes are on the crystal's structure and ground state.", "The gap in r²SCAN+rVV10 is typically 20 to 30% too narrow, by our tests."], "caution": "Some of these results are doubtful; see the notes after them.", "values": {"host_band_gap_eV": 2.85, "stable_charges": [2, 0, -1, -2], "further_charges_may_be_stable": true, "transition_levels": [{"charges": "+2/0", "above_valence_band_eV": 0.67, "below_conduction_band_eV": 2.18}, {"charges": "0/-1", "above_valence_band_eV": 2.32, "below_conduction_band_eV": 0.53}, {"charges": "-1/-2", "above_valence_band_eV": 2.38, "below_conduction_band_eV": 0.47}], "formation_energy_with_fermi_level_at_valence_band_top_eV": {"+2": 0.01, "+1": 0.9, "0": 1.35, "-1": 3.66, "-2": 6.04}, "formation_energy_with_fermi_level_in_mid_gap_eV": 1.35, "growth_for_these_energies": {"favours_the_defect": "most", "chemical_potentials_from_elements_at_0_K_eV": {"Se": -0.86}, "in_equilibrium_with": ["elemental Si", "solid Sr₂SiSe₄ from our own calculations"]}, "opposite_growth": {"chemical_potentials_from_elements_at_0_K_eV": {"Se": -0.65}, "in_equilibrium_with": ["solid SiSe₂ (structure by analogy)", "solid Sr₂SiSe₄ from our own calculations"], "adds_to_formation_energy_eV": 0.21}, "unpaired_electrons": {"+2": 0, "0": 0, "-1": 1, "-2": 0}, "capture_of_a_carrier": {"charge_before": 2, "captures": "electron", "zero_phonon_line_eV": 1.96, "relaxation_energy_eV": 0.92, "mean_phonon_energy_meV": 17, "huang_rhys_factor": 53.3, "classical_barrier_to_nonradiative_capture_eV": 0.3, "emission_peak_if_radiative_eV": 1.04, "emission_width_at_300_K_eV": 0.52}}, "structure": {"cell": {"a": 8.367, "b": 12.18, "c": 12.033, "beta": 130.97}, "sites": [["Sr", "4e", 0.0165, 0.1614, 0.4681], ["Sr", "4e", 0.4546, 0.6987, 0.521], ["Si", "4e", 0.161, 0.0507, 0.1583], ["Si", "4e", 0.49, 0.0174, 0.6911], ["Se", "4e", 0.0735, 0.2001, 0.2193], ["Se", "4e", 0.0937, 0.0845, 0.9386], ["Se", "4e", 0.2602, 0.5557, 0.9646], ["Se", "4e", 0.3311, 0.5086, 0.2872], ["Se", "4e", 0.4732, 0.7055, 0.7935]], "relaxed_in": "r²SCAN+rVV10", "starting_structure": "a guess, made by putting other elements into another crystal's structure, and relaxing or resizing it with learned potentials"}, "ground_state": {"method": "r²SCAN+rVV10", "program": "our DFT code", "energy_above_hull_meV_per_atom": 0, "magnetic_order": "none"}, "notes_on_the_results": {"notes": ["Charges from +2 to −2 were calculated, in a supercell of 72 atoms whose images lie 12.0 Å apart. There, at one mean-value k-point, away from Γ, VASP relaxed 18 defect structures with PBEsol, and then, with r²SCAN+rVV10, the best at each charge that the defect held. A relaxation stops, often at its first step in the second functional, once it is predicted to gain under 4 meV more in the first or 8 meV in the second, and that gain is counted. One that runs out of steps may have up to 50 meV left. The size correction (after Kumagai and Oba) uses a static permittivity of 10.3 to 12.6 by axis. Of three sites it is on the one that is lowest at a charge of 0, by 0.33 and 0.34 eV in PBEsol. Its other charges were started only there, and on another site its levels may differ. Of the five sites that Se has, only three were calculated.", "Aligned by the mean electrostatic potential, HSE06's valence-band top lies 0.31 eV below r²SCAN+rVV10's, and its conduction-band bottom 0.19 eV above r²SCAN+rVV10's, whose gap is 2.35 eV with the supercell's settings. Unless it is said below, a deep level stays put while those edges move, so its depth changes by that edge's shift.", "The level (+2/0) takes more than one electron at once (negative U), and there the charge +1 lies 0.22 eV higher.", "At a charge of 0, its 2 nearest Si (at first 2.31 to 2.35 Å away) move about 0.15 Å inwards, and two Si have formed a bond of 2.40 Å. At a charge of −1, with one unpaired electron and 70% of the atoms' spin on two Si and two Se, its 2 nearest Si (at first 2.31 to 2.35 Å away) move by 0.2 to 0.5 Å inwards, and two Si have formed a bond of 2.58 Å. At a charge of +2, one Si atom nearby moves 1.2 Å away from the site, and then has 3 Se at 2.20 to 2.58 Å and 1 Si at 2.34 Å, while one other Si atom moves 1.0 Å away from the site, and 4 atoms have between them formed 2 Se–Si bonds of 2.38 to 2.58 Å. At a charge of −2, its 2 nearest Si (at first 2.31 to 2.35 Å away) move about 0.45 Å inwards.", "At a charge of +2 the defect can capture an electron from the conduction-band bottom, which frees 1.96 eV. The atoms then move, by 9.1 amu^½ Å in mass-weighted distance, and give 0.92 eV to phonons, so the emission peaks at 1.04 eV. Of that relaxation, 0.09 eV is the correction for the cell's size, mostly for the ions' polarisation beyond it. The motion and its forces are only those within the cell. By the forces that set off that motion, the phonons' mean energy is 17 meV, and so the Huang–Rhys factor is 53. That makes the band 0.30 eV wide at half its height in the cold, and 0.52 eV at 300 K. The two states' parabolas cross 0.30 eV up, which is the classical barrier to capture without light. Any error in HSE06's gap passes into these energies. This capture is at the level (+2/+1), 0.89 eV above the valence-band top and 1.96 eV below the conduction-band bottom. That isn't among the levels above, since the state at a charge of +1 misses being stable by 0.22 eV where it comes nearest. In that state, with one unpaired electron and 58% of the atoms' spin on one Si, one Si atom nearby moves 1.1 Å away from the site, and then has 3 Se at 2.24 to 2.36 Å and 1 Si at 2.33 Å. Stiff modes rule the phonons' mean energy, so the Huang–Rhys factor is a lower bound. The electron is taken from its band's edge, though by this method it first traps itself in this crystal, by perhaps 0.22 eV, which would lower the zero-phonon line by as much. In our tests in GaN, this method's emission peaks were 0.15 to 0.9 eV too low.", "A separate search, for the crystal's doping limits, found this defect lower, with a formation energy at the valence-band top of −1.42 eV at a charge of +4 and −1.09 eV at +2, though perhaps on another site. So a stable charge or a level may be missing or wrong here.", "The charge −1 is stable by only 0.03 eV, which is within this method's error, so it may not be stable at all. Only the nearest neighbours are listed, so longer bonds may be left out. HSE06 often makes so wide a gap too narrow, by a few tenths of an eV or, in the widest, by over 2 eV, so levels may lie further from one edge or both than is given, and one just inside the true gap may be missed. The edges' error also passes into the formation energies of charged states, and of those with a shallow or localised carrier."]}, "run_times": {"this_property": ["Our DFT code, r²SCAN single point (36 atoms, 12 k-points): 27 s on 4 vCPUs (AMD EPYC).", "Our DFT code, r²SCAN single point (36 atoms, 54 k-points): 24 s on 16 vCPUs (AMD EPYC).", "Our DFT code, r²SCAN single point with band energies, 4 runs (36 atoms): from 17 s (12 k-points, bands at 15 k-points) to 50 s (12 k-points, bands at 55 k-points) on 16 vCPUs, summing to 2.3 min.", "Our DFT code, HSE06 single point with band energies (36 atoms, 8 k-points, bands at 6 k-points): 12 min on 32 vCPUs (Intel Xeon).", "Our DFT code, r²SCAN DFPT Γ-point phonons, permittivity and Born charges with their ground state (36 atoms, 24 k-points, further k-points of its own for the field's response): 7.5 min on 16 vCPUs (Intel Xeon).", "pydefect, finite-size charge corrections, 18 runs: 2 to 4 s each on 4 vCPUs, summing to 44 s.", "Its runs, timed or not, include those on the perfect crystal, and any on an element, but not those behind its hull of competing phases."]}}